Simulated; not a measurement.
{"formula": "TaNbV2O6", "space_group": "R3", "property": "piezoelectric response", "method": {"name": "r²SCAN+U (U = 1 eV on V), from the Berry phases and stresses of strained cells, the Born charges and the vibrations at Γ, at 0 K, with those charges from Berry phases, and with the electronic permittivity in HSE06, in its magnetic order and averaged over that order's domains", "program": "dft", "known_error": "In our tests of r²SCAN on three crystals like wurtzite, d₃₃ was 2 to 20% from the measured one, and a soft crystal's coefficients, or those whose electrons' and atoms' parts largely cancel, can be much further off; none of those tests was on a magnet."}, "notes": ["Perturbation theory here doesn't take r²SCAN with spin, so the electronic permittivity, on which k² and g rest in part, is HSE06's. In our tests HSE06's electronic permittivity was 5% below the measured one in MnO, and 7 to 25% below PBEsol+U's in four oxides.", "The coefficients are the independent ones of one structural domain, in Voigt's notation, with x along a and y in the plane of a and b. e is for a held strain, and d for a free crystal. Both change sign in the inverted crystal.", "The values leave out spin–orbit coupling.", "The remaining notes are on the crystal's structure and ground state.", "r²SCAN+U can choose the wrong magnetic order, or give one to a crystal that really has none."], "caution": "The crystal's structure or ground state is in some doubt; see the notes after the results.", "structure": {"cell": {"a": 5.176, "c": 14.615}, "sites": [["Ta", "3a", 0, 0, 0], ["Nb", "3a", 0, 0, 0.4988], ["V", "3a", 0, 0, 0.3107], ["V", "3a", 0, 0, 0.8094], ["O", "9b", 0.0199, 0.3349, 0.069], ["O", "9b", 0.0344, 0.6759, 0.5749]], "relaxed_in": "r²SCAN+U (U = 1 eV on V)", "starting_structure": "a calculated one from the Alexandria database"}, "values": {"largest_longitudinal_e_C_per_m2": 0.63, "largest_longitudinal_d_pC_per_N": 3.1, "largest_shear_d_pC_per_N": 6.0, "size_of_hydrostatic_d_pC_per_N": 1.4, "largest_longitudinal_g_mV_m_per_N": 18.4, "largest_thickness_coupling_k2_percent": 0.7, "largest_shear_thickness_coupling_k2_percent": 1.7, "largest_clamped_film_e31f_C_per_m2": 0.55, "largest_harvesting_figure_GPa": 1.8, "e_C_per_m2": {"e11": 0.03, "e14": 0.22, "e15": 0.55, "e22": 0.1, "e31": 0.25, "e33": 0.25}, "d_pC_per_N": {"d11": 1.2, "d14": 2.6, "d15": 5.5, "d22": 0.0, "d31": 0.5, "d33": 0.3}, "elastic_constants_GPa": {"C11": 250, "C12": 121, "C13": 156, "C33": 265, "C44": 107, "C14": -25.2, "C15": -11.3}}, "ground_state": {"method": "r²SCAN+U", "program": "dft", "energy_above_hull_meV_per_atom": 92, "magnetic_order": "antiferromagnetic"}, "notes_on_the_results": {"notes": ["The longitudinal e is largest in size along (x, y, z) = (−0.07, 0.80, 0.60), at +0.63 C/m². Of that, −0.22 comes from the electrons with the atoms held, and +0.85 from the atoms' shifts.", "A plate's most nearly longitudinal thickness vibration has a coupling k² of up to 0.7%, with the plate's normal along (x, y, z) = (−0.59, −0.59, 0.54). Along it, the static permittivity with the cell held is 18.6, and the stiffness against stretching is 314 GPa. A shear thickness vibration's k² is up to 1.7%, with the normal along (x, y, z) = (0.20, 0.98, −0.05). Its motion is along (x, y, z) = (−0.14, −0.07, 0.99), with an e of 0.55 C/m² in size and a stiffness at zero field of 106 GPa. The static permittivity along that normal is 18.9.", "In a film that its substrate holds in the plane, the transverse coefficient e₃₁,f, which is the charge on its faces for a stretch in the plane, is up to 0.55 C/m² in size, with the film's normal along (x, y, z) = (0.81, 0.00, 0.58). With that normal, e₃₁,f is −0.54 C/m² for a stretch along (x, y, z) = (−0.53, −0.41, 0.74), against −0.15 for one across that. Of the −0.54, +0.28 comes from the electrons with the atoms held, and −0.82 from the atoms' shifts. The harvesting figure e₃₁,f²/ε is up to 1.8 GPa, with the normal along (x, y, z) = (0.81, 0.00, 0.59), where the film's relative permittivity is 18.7.", "In size, the largest longitudinal d is 3.1 pC/N, along (x, y, z) = (0.86, 0.00, 0.51). The largest voltage coefficient g of a plate with electrodes on its faces, which is d over the free crystal's permittivity, both along its normal, is 18.4 mV m/N, along (x, y, z) = (0.85, 0.00, 0.52). The largest shear coefficient of any cut is 6.0 pC/N in size, with the field along (x, y, z) = (0.00, 1.00, 0.04), and the shear in a plane that contains the field. The hydrostatic coefficient, which is the polarisation that an equal pressure on all sides gives, is 1.4 pC/N in size. For a field along the polar axis, in whichever sense gives the larger result, the least of the three principal strain coefficients is −1.8 pC/N.", "For comparison, the crystal was relaxed again and calculated wholly in PBEsol, with a U of 3.5 eV on Nb and 2.4 eV on V. Its volume there is 0.1% larger. Its gap on the k-mesh is then 1.28 eV. That gives a largest longitudinal e of 0.93 C/m² and d of 6.4 pC/N. That relaxation, and any run in PBEsol with phonons or Berry phases, count in this record's times, but not in its values.", "The remaining notes are on the crystal's structure and ground state.", "In its magnetic order, a distortion strains the crystal by up to 1.5% and shifts atoms by up to 0.05 Å, which is averaged out in the structure that is given.", "The crystal has moments on Nb, which has no U, and in our tests on such compounds the gap in r²SCAN+U was typically a third of HSE06's."]}, "run_times": {"this_property": ["r²SCAN+U finite-difference Γ-point phonons with their ground state (20 atoms, 168 k-points, spin-polarised): 50 min on 16 vCPUs (Intel Xeon).", "r²SCAN+U single point with Berry-phase polarisation, 74 runs (20 atoms, spin-polarised): from 43 s (196 k-points) to 2.9 min (360 k-points) on 16 vCPUs (Intel Xeon), summing to 2.0 h.", "HSE06 single point (20 atoms, 48 k-points, spin-polarised): 19 min on 16 vCPUs (Intel Xeon).", "HSE06 DFPT permittivity and Born charges with their ground state (20 atoms, 48 k-points, further k-points of its own for the field's response, spin-polarised): 38 min on 32 vCPUs (Intel Xeon).", "PBEsol+U single point, 4 runs (20 atoms, spin-polarised): from 17 s (24 k-points, light settings) to 32 s (48 k-points) on 4 vCPUs (AMD EPYC), summing to 91 s.", "PBEsol+U single point (20 atoms, 196 k-points, spin-polarised): 47 s on 16 vCPUs (AMD EPYC).", "PBEsol+U search for the lowest filling of the orbitals, 2 runs (20 atoms, 18 k-points, spin-polarised, light settings): 15 to 76 s each on 4 vCPUs (AMD EPYC).", "PBEsol+U relaxation (20 atoms, 48 k-points, spin-polarised, 7 steps): 23 s on 16 vCPUs (AMD EPYC).", "PBEsol+U single point with band energies, 3 runs (20 atoms, 196 k-points, spin-polarised): from 43 s (bands at 30 k-points) to 56 s (bands at 146 k-points) on 16 vCPUs (AMD EPYC), summing to 2.5 min.", "PBEsol+U DFPT Γ-point phonons, permittivity and Born charges with their ground state (20 atoms, 108 k-points, further k-points of its own for the field's response, spin-polarised): 24 min on 16 vCPUs (Intel Xeon).", "PBEsol+U single point with Berry-phase polarisation, 13 runs (20 atoms, 168 k-points, spin-polarised): 41 to 81 s each on 16 vCPUs, summing to 13 min.", "Together these used 81 vCPU-hours."]}}